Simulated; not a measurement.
{"formula": "BaAu2SnTe4", "space_group": "I222", "property": "electric field gradients and quadrupole couplings", "method": {"name": "r²SCAN+rVV10", "program": "dft", "known_error": "These runs use's own PAW data, which differ from the ground state's."}, "notes": ["The gradients are for atoms at rest. Vzz is the tensor's principal value of largest size. A coupling is the size of eQVzz/h, for the isotope's tabulated quadrupole moment Q (Stone, IAEA, INDC(NDS)-0833, 2021).", "Spin–orbit coupling is left out, which can move the gradients at and beside Au, Sn and Te. In our tests it moved some heavy elements' by next to nothing, and Bi's in Bi₂Se₃ by over half.", "The remaining notes are on the crystal's structure and ground state.", "The ground state's two gaps alone don't show whether spin–orbit coupling has inverted the bands.", "Without spin–orbit coupling, a narrow gap in r²SCAN+rVV10 of a compound of Sb, Te, Hg or Tl can be too wide as well as too narrow."], "caution": "Some of these results are doubtful; see the notes after them.", "structure": {"cell": {"a": 7.363, "b": 8.464, "c": 8.786}, "sites": [["Ba", "2a", 0, 0, 0], ["Au", "4j", 0, 0.5, 0.167], ["Sn", "2c", 0, 0, 0.5], ["Te", "8k", 0.2199, 0.1892, 0.3184]], "relaxed_in": "r²SCAN+rVV10", "starting_structure": "a calculated one from the Alexandria database"}, "values": {"sites": {"Ba": {"Vzz_1e21_V_per_m2": -3.18, "asymmetry": 0.82, "isotope": "137Ba", "quadrupole_coupling_size_MHz": 18.1, "highest_NQR_line_MHz": 10.0}, "Au": {"Vzz_1e21_V_per_m2": -37.1, "asymmetry": 0.17, "Vzz_axis": "towards a neighbouring Te", "isotope": "197Au", "quadrupole_coupling_size_MHz": 491, "highest_NQR_line_MHz": 247}, "Sn": {"Vzz_1e21_V_per_m2": -1.09, "asymmetry": 0.89}, "Te": {"Vzz_1e21_V_per_m2": -41.9, "asymmetry": 0.91}}}, "ground_state": {"method": "r²SCAN+rVV10", "program": "dft", "energy_above_hull_meV_per_atom": 37, "magnetic_order": "none"}, "notes_on_the_results": {"notes": ["By Löwdin's projections in the DFT code, Au's d orbitals hold 9.77 electrons, and dxy + dx²−y² − (dxz + dyz)/2 − dz² is +0.14, with z along the axis of Vzz. These counts move charge from anions to cations, so they compare only between sites with like neighbours, and to about 0.03 electron. A positive imbalance makes Vzz more positive, but uneven p orbitals, which aren't counted, often outweigh it.", "The gradient at Au is less sure than the known error says. Those of linear gold(I) were 11 to 38% too small, and those of square-planar gold(III) up to 1.9 mm/s off, most of all where the measured one is near zero.", "Where the asymmetry is near 1, Vzz's sign and axis say little."]}, "run_times": {"this_property": ["r²SCAN+rVV10 single point with electric field gradients (8 atoms, 7×7×7 k-mesh): 52 s on 4 vCPUs (Intel Xeon).", "r²SCAN+rVV10 single point (8 atoms, 7×7×7 k-mesh): 23 s on 16 vCPUs (AMD EPYC).", "Together these used 9.6 vCPU-minutes."]}}